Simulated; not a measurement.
{"formula": "Y2VO4(PO4)", "space_group": "I-4m2", "property": "Seebeck coefficient against doping and temperature", "of": {"carriers": "electrons"}, "method": {"name": "Boltzmann equation at a constant relaxation time, on r²SCAN's bands with spin–orbit coupling", "program": "The DFT code and BoltzTraP2 26.3.1", "known_error": "In our only tests with gaps over 1 eV in r²SCAN, on three oxides and TiCoSb, whose gaps reach 2.2 eV, it fell short of all 14 measured coefficients, typically by a third."}, "notes": ["BoltzTraP2 interpolated the bands from 73 k-points that symmetry leaves distinct, and misses further points near the edges by about 1 meV.", "Each mass is that of one parabolic band with as many electrons and the same conductivity or Seebeck coefficient.", "The values without an axis are for grains of all orientations side by side.", "While one sign of carrier conducts, the coefficient depends on how the relaxation time changes with energy, and not on its length. The second set of values has scattering in proportion to the density of states, which in doped crystals missed measurements by more, nearly always falling short, and sometimes had the wrong sign.", "The highest power factor is sought among the dopings of 10¹⁷ to 10²¹ per cm³ that give the coefficient the carriers' own sign, and leave the Fermi level within 0.5 eV of the gap.", "Doping only moves the Fermi level in the static crystal's bands, which is crude at 10²¹ per cm³. Phonon drag and polarons are left out, and whether the crystal can be so doped or so heated isn't calculated.", "The remaining notes are on the crystal's structure and ground state.", "In our tests on thirteen oxides of pentavalent V, the gap in r²SCAN was from 13% narrower than the measured one to 30% wider, and more often wider."], "values": {"net_doping_per_cm3": [1e+18, 1e+19, 1e+20, 1e+21], "seebeck_coefficient_microvolt_per_K": {"300 K": [-576, -379, -191, -57], "600 K": [-668, -470, -276, -105], "900 K": [-725, -527, -330, -146]}, "seebeck_coefficient_with_scattering_by_density_of_states_microvolt_per_K": {"300 K": [-519, -323, -142, -18], "600 K": [-609, -411, -217, -47], "900 K": [-666, -468, -271, -86]}, "seebeck_coefficient_by_axis_microvolt_per_K": {"a": {"300 K": [-577, -380, -192, -57], "600 K": [-668, -470, -275, -101], "900 K": [-721, -523, -326, -139]}, "c": {"300 K": [-574, -377, -189, -56], "600 K": [-670, -472, -277, -114], "900 K": [-734, -536, -340, -160]}}, "conductivity_over_relaxation_time_1e18_per_ohm_m_s": {"300 K": [0.014, 0.14, 1.3, 11], "600 K": [0.011, 0.11, 1.1, 8.6], "900 K": [0.008, 0.08, 0.78, 6.1]}, "conductivity_over_relaxation_time_by_axis_1e18_per_ohm_m_s": {"a": {"300 K": [0.014, 0.14, 1.4, 11], "600 K": [0.012, 0.12, 1.1, 8.9], "900 K": [0.0082, 0.081, 0.79, 6.2]}, "c": {"300 K": [0.013, 0.13, 1.2, 9.6], "600 K": [0.011, 0.11, 1.0, 8.0], "900 K": [0.0076, 0.076, 0.74, 6.0]}}, "fermi_level_above_the_conduction_band_bottom_eV": {"300 K": [-0.11, -0.05, 0.02, 0.16], "600 K": [-0.28, -0.16, -0.03, 0.13], "900 K": [-0.49, -0.31, -0.12, 0.08]}, "conductivity_mass_in_electron_masses": {"300 K": [2.1, 2.1, 2.1, 2.6], "600 K": [2.5, 2.5, 2.6, 3.3], "900 K": [3.5, 3.5, 3.6, 4.6]}, "seebeck_mass_in_electron_masses": {"300 K": [1.9, 1.9, 1.9, 1.9], "600 K": [1.9, 1.9, 1.9, 1.9], "900 K": [2.0, 2.0, 2.0, 2.0]}, "highest_power_factor_over_relaxation_time_1e10_W_per_m_K2_s": {"300 K": 5.2, "600 K": 11, "900 K": 14}, "doping_at_that_power_factor_per_cm3": {"300 K": 2e+20, "600 K": 4e+20, "900 K": 6e+20}, "seebeck_coefficient_at_that_power_factor_microvolt_per_K": {"300 K": -140, "600 K": -165, "900 K": -184}, "gap_of_these_bands_eV": 3.43}, "structure": {"cell": {"a": 7.03, "c": 6.154}, "sites": [["Y", "2a", 0, 0, 0], ["Y", "2c", 0, 0.5, 0.25], ["V", "2b", 0, 0, 0.5], ["P", "2d", 0, 0.5, 0.75], ["O", "8i", 0.1846, 0, 0.6786], ["O", "8i", 0.3275, 0, 0.0938]], "relaxed_in": "r²SCAN", "starting_structure": "a calculated one, made by putting other elements into a structure from the Materials Project or the Crystallography Open Database and relaxing it with the learned potential PET-OMat"}, "ground_state": {"method": "r²SCAN", "program": "dft", "energy_above_hull_meV_per_atom": 6, "magnetic_order": "none"}, "notes_on_the_results": {"notes": ["The bands have a gap of 3.43 eV, against a gap of 3.43 eV without spin–orbit coupling.", "Within 0.3 eV of their bottom, the conduction bands have minima at Γ (one valley)."]}, "run_times": {"this_property": ["r²SCAN+SOC single point with band energies, 2 runs (12 atoms, 4×4×4 k-mesh): 12 s (bands at 36 k-points) and 15 s (bands at 61 k-points) on 16 vCPUs (AMD EPYC).", "BoltzTraP2, band interpolation and Boltzmann transport (12 atoms, 18 bands, 73 irreducible k-points): 7 s on 4 vCPUs (AMD EPYC).", "BoltzTraP2, band interpolation and search for valleys (12 atoms, 18 bands, 73 irreducible k-points): 2 s on 4 vCPUs (AMD EPYC).", "Together these used 7.8 vCPU-minutes."]}}